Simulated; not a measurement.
{"property": "binding energies and charge levels of a defect pair", "host": "zinc-blende ZnSe", "formula": "ZnSe", "space_group": "F-43m", "defect": "N on a site of Se next to a vacancy of Zn", "symbol": "N_Se–v_Zn", "method": "The defects' values and the gaps are calculated by DFT, and not measured. The main ones are the hybrid HSE06's, with r²SCAN's beside them where those were obtained. The program is the DFT code (and for some runs version 0.2.0), a plane-wave PAW code, at 420 eV, with one mean-value k-point in each supercell. In every functional the cell is held at r²SCAN's lattice, and the host's sites and the distances between them are r²SCAN's. At each charge r²SCAN relaxed many starts in the small cell (sites, bonds made or broken, spins and random moves), and the best of those in the main cell. HSE06 then relaxed the best few at the charges that might be stable, with further starts where a carrier might settle on one atom. Charged cells have Kumagai and Oba's correction (Phys. Rev. B 89, 195205), by our own code, with the static permittivity. Band edges are the perfect crystal's in the same functional, a hybrid's from a coarse mesh plus r²SCAN's change to a fine one, and they aren't shifted to the measured gap. As a check of the size, r²SCAN's lowest structures were relaxed again in the large cell. There is no spin–orbit coupling, dispersion term or vibrational energy. Each run's spin is collinear and fixed. Open shells with no net spin were tried only on dangling bonds in a covalent crystal, or where some moments had turned over by themselves. Holes on separate anions were mostly tried only with parallel spins, so their net spin is undecided.", "known_error": "Against 60 measured levels of pairs, most of them in Si and none a deep one in an oxide, this method's HSE06 missed by 0.09 eV on average and by at most 0.42, so close levels or spins may be in the wrong order, and 14 of the 60 came out metastable or at or beyond a band's edge. Against 18 measured binding energies HSE06 missed by 0.21 eV on average and by at most 0.74, nearly always binding too strongly. Other functionals' values weren't checked against measurements. Levels in wide-gap oxides and nitrides are probably less sure, since they move with the share of exact exchange. The large cell moved about 95% of r²SCAN's levels and bindings by 0.09 eV or less, though it tends to move a layered host's further. Searching 61 defects again, with three times the random moves, found a lower state in HSE06 for 5 of them, by 0.2 to 0.5 eV, and at 7 of 183 stable charges.", "definitions": "The two parts are nearest neighbours of their kinds of site, and an interstitial lies beside its partner or on an atom beside it. A binding energy is the separate parts' energy less the pair's, so it's positive where they attract. At a fixed charge the parts share it in the cheapest way that their counted states allow, which may leave a hole (h⁺) or an electron (e⁻) to the crystal. At a given Fermi level each has its own stable charge, and electrons come and go at that level. A neutral defect is the lowest of its neutral state and its charged ones with their carriers given to the crystal, at the band's edge or self-trapped. Each charge has the lowest sites, shape and spin that were found for it, so a level may join states on unlike sites. Levels are thermodynamic. Stable charges, structures and unlabelled values are HSE06's. A level at or just beyond an edge is of a localised state, and may lie inside the real gap, above all where HSE06's is too narrow. Another functional's values are for the same charges, from its own valence band, and may lie outside its own gap. They're left out where no such state was obtained in it, or its lowest isn't counted. A state isn't counted if a carrier has over 30% of its weight spread on the far half of the atoms, so shallow, hydrogen-like levels are missing, and such a donor or acceptor shows as charged across the gap. Nor is one in which the host breaks down at an extreme charge, by joining its anions with more holes than the parts bring or by further atoms leaving their sites, though most that have a milder charge's shape do count, as do most pairs with v_O at +2. Such states weren't searched in full. A state's energy is its cell's less the perfect cell's, with its electrons exchanged at the valence band's top and no reservoir for its atoms. Its nearest atoms are in Å from its middle. An atom's moment is the spin in its share of the cell, which can be a neighbour's dangling bond's. A small v is a vacancy.", "notes_with_values_in_HSE06_unless_they_name_another_method": ["Some of these results are doubtful; see the notes after them."], "band_gap_eV": {"HSE06": 2.42, "r2SCAN": 1.87}, "binding_energies": {"at_fixed_charge": [{"reaction": "N_Se(-1) + v_Zn(+1) + h⁺ → N_Se–v_Zn(+1)", "doubt": "Undecided, since in HSE06 it would move by -0.5 eV with the rearranged states that aren't counted.", "binding_eV": {"HSE06": 1.59}}, {"reaction": "N_Se(-1) + v_Zn(-1) → N_Se–v_Zn(-2)", "binding_eV": {"HSE06": 0.1, "r2SCAN": -0.06, "r2SCAN_in_the_large_cell": -0.05}}, {"reaction": "N_Se(-1) + v_Zn(-2) → N_Se–v_Zn(-3)", "binding_eV": {"HSE06": -1.61, "r2SCAN": -1.53, "r2SCAN_in_the_large_cell": -1.53}}], "by_fermi_level_in_HSE06": [{"fermi_level": "the valence band's top", "reaction": "N_Se(-1) + v_Zn(+1) → N_Se–v_Zn(+1) + e⁻", "binding_eV": {"HSE06": 1.59}}, {"fermi_level": "mid-gap", "reaction": "N_Se(-1) + v_Zn(-2) → N_Se–v_Zn(-2) + e⁻", "binding_eV": {"HSE06": -0.43}}, {"fermi_level": "the conduction band's bottom", "reaction": "N_Se(-1) + v_Zn(-2) → N_Se–v_Zn(-3)", "binding_eV": {"HSE06": -1.61}}], "between_neutral_defects_in_HSE06": {"binding_eV": {"HSE06": 0.82}, "with_their_carriers_in_the_crystal": ["N_Se(-1)"]}, "further_apart_in_r2SCAN": {"charge": -3, "about": "Some pairings beyond nearest neighbours, on the nearest pair's kinds of site, each relaxed once at its spin, with no search. A negative energy means that it's bound more strongly.", "pairings": [{"sites_apart_Å": 4.7, "energy_above_the_nearest_pair_eV": {"r2SCAN": -0.85}}]}}, "stable_charges_in_HSE06": [1, -2, -3], "charge_transition_levels": [{"transition": "(+1/-2)", "above_valence_band_eV": {"HSE06": 0.71, "r2SCAN": 0.3, "r2SCAN_in_the_large_cell": 0.3}, "below_conduction_band_in_HSE06_eV": 1.7}, {"transition": "(-2/-3)", "above_valence_band_eV": {"HSE06": 2.38, "r2SCAN": 1.93, "r2SCAN_in_the_large_cell": 1.93}, "below_conduction_band_in_HSE06_eV": 0.03}], "levels_of_metastable_charges_between": [{"transition": "(+1/0)", "above_valence_band_eV": {"HSE06": 0.82}, "below_conduction_band_in_HSE06_eV": 1.59}, {"transition": "(0/-1)", "above_valence_band_eV": {"HSE06": 0.72}, "below_conduction_band_in_HSE06_eV": 1.69}, {"transition": "(-1/-2)", "above_valence_band_eV": {"HSE06": 0.59, "r2SCAN": 0.41}, "below_conduction_band_in_HSE06_eV": 1.82}], "parts_alone": {"N_Se": {"stable_charges_in_HSE06": [-1], "charge_transition_levels": []}, "v_Zn": {"stable_charges_in_HSE06": [1, 0, -1, -2], "charge_transition_levels": [{"transition": "(+1/0)", "above_valence_band_eV": {"HSE06": 0.05, "r2SCAN": -0.33}, "below_conduction_band_in_HSE06_eV": 2.36}, {"transition": "(0/-1)", "above_valence_band_eV": {"HSE06": 0.6, "r2SCAN": 0.21, "r2SCAN_in_the_large_cell": 0.19}, "below_conduction_band_in_HSE06_eV": 1.82}, {"transition": "(-1/-2)", "above_valence_band_eV": {"HSE06": 0.67, "r2SCAN": 0.47, "r2SCAN_in_the_large_cell": 0.45}, "below_conduction_band_in_HSE06_eV": 1.75}]}}, "states": [{"method": "HSE06", "charge": 1, "stable_for_fermi_levels_eV": [0.0, 0.71], "net_spin_μB": 2, "structure": "One Se lies 0.99 Å from a 4-fold site of Zn, with 1 N at 1.82 Å, 2 Se at 3.00 Å and 3 Zn at 3.01 to 3.26 Å. One N lies on a 4-fold site of Se, with 1 Se at 1.82 Å and 3 Zn at 2.06 to 2.07 Å. A 4-fold site of Se is empty, 2.63 Å from the Se and 4.21 Å from the N. Those two atoms are 1.82 Å apart. Its largest moments, in μB, are 1.03 on Se, 0.27 on N, 0.21 on Se and 0.21 on Se.", "energy_eV": {"HSE06": 8411.826}, "of_which_Kumagai_Oba_correction_eV": 0.027, "nearest_atoms": ["Se 0.22 -0.22 0.46", "N 1.38 -1.38 -0.32", "Zn 0.11 -2.58 -1.41", "Zn 2.58 -0.10 -1.41", "Zn 2.48 -2.48 1.03", "Se 1.19 1.56 2.67", "Se -1.56 -1.19 2.67", "Zn -3.29 -0.18 -1.87", "Zn 0.18 3.29 -1.87", "Zn -3.35 3.35 1.64"], "next_state_found": {"method": "HSE06", "higher_by_eV": {"HSE06": 0.22}, "net_spin_μB": 2, "structure": "One Se lies between the sites, with 1 N at 1.74 Å, 3 Zn at 2.62 to 3.23 Å and 1 Se at 3.15 Å. One N lies 0.69 Å from a 4-fold site of Se, with 1 Se at 1.74 Å and 2 Zn at 2.02 Å. A 4-fold site of Se is empty, 3.06 Å from the Se and 4.51 Å from the N. A 4-fold site of Zn is empty, 1.66 Å from the Se and 2.88 Å from the N. The two empty sites are 2.45 Å apart. Those two atoms are 1.74 Å apart. Its largest moments, in μB, are 0.82 on Se, 0.76 on N and 0.10 on Se."}}, {"method": "HSE06", "charge": 0, "stable_for_fermi_levels_eV": null, "net_spin_μB": 1, "structure": "One Se lies between the sites, with 1 N at 1.81 Å and 4 Zn at 2.57 to 3.24 Å. One N lies between the sites, with 1 Se at 1.81 Å and 2 Zn at 2.02 Å. A 4-fold site of Se is empty, 1.33 Å from the Se and 3.14 Å from the N. A 4-fold site of Se is empty, 2.73 Å from the Se and 1.25 Å from the N. A 4-fold site of Zn is empty, 1.86 Å from the Se and 2.44 Å from the N. Those two atoms are 1.81 Å apart. Its largest moments, in μB, are 0.62 on N and 0.22 on Se.", "energy_eV": {"HSE06": 8412.651}, "of_which_Kumagai_Oba_correction_eV": 0}, {"method": "HSE06", "charge": -1, "stable_for_fermi_levels_eV": null, "net_spin_μB": 2, "structure": "One N lies 0.54 Å from a 4-fold site of Se, with 3 Zn at 1.95 to 1.96 Å. A 4-fold site of Zn is empty, 2.99 Å from the N. Its largest moments, in μB, are 0.91 on N, 0.54 on Se and 0.11 on Se.", "energy_eV": {"HSE06": 8413.374}, "of_which_Kumagai_Oba_correction_eV": 0.221}, {"method": "HSE06", "charge": -2, "stable_for_fermi_levels_eV": [0.71, 2.38], "net_spin_μB": 1, "structure": "One N lies 0.53 Å from a 4-fold site of Se, with 3 Zn at 1.96 Å. A 4-fold site of Zn is empty, 2.99 Å from the N. Its largest moments, in μB, are 0.91 on N.", "energy_eV": {"HSE06": 8413.967}, "of_which_Kumagai_Oba_correction_eV": 0.672, "nearest_atoms": ["N 0.86 0.86 0.86", "Zn 1.77 -0.61 1.77", "Zn -0.61 1.77 1.77", "Zn 1.77 1.77 -0.61", "Se -2.17 -2.17 0.45", "Se 0.45 -2.17 -2.17", "Se -2.17 0.45 -2.17"]}, {"method": "HSE06", "charge": -3, "stable_for_fermi_levels_eV": [2.38, 2.42], "net_spin_μB": 0, "structure": "One N lies on a 4-fold site of Se, with 3 Zn at 1.86 Å. A 4-fold site of Zn is empty, 2.72 Å from the N.", "energy_eV": {"HSE06": 8416.35}, "of_which_Kumagai_Oba_correction_eV": 1.389, "nearest_atoms": ["N 0.79 0.79 0.79", "Zn -0.49 1.74 1.74", "Zn 1.74 -0.49 1.74", "Zn 1.74 1.74 -0.49", "Se -2.09 -2.09 0.52", "Se 0.53 -2.10 -2.09", "Se -2.10 0.53 -2.09"]}], "search": {"charges_tried": [-5, -4, -3, -2, -1, 0, 1, 2, 3], "r2SCAN_relaxations_in_the_small_cell": 441, "r2SCAN_relaxations_in_the_main_cell": 55, "HSE06_relaxations": 31}, "host_crystal": {"lattice": "relaxed in r²SCAN", "primitive_cell_Å": ["2.8330 -2.8330 0.0000", "-2.8330 0.0000 -2.8330", "2.8330 2.8330 0.0000"], "atoms_Å": ["Zn 0.0000 0.0000 0.0000", "Se 1.4165 -1.4165 -1.4165"], "static_permittivity_in_r2SCAN_xx_yy_zz": [9.5, 9.5, 9.5], "supercells": {"small": {"atoms": 64, "nearest_image_Å": 11.3}, "main": {"atoms": 216, "nearest_image_Å": 17.0, "matrix": [[-3, 0, 3], [-3, 0, -3], [-3, -6, -3]], "k_point": [0.23, -0.23, -0.25]}, "large": {"atoms": 440, "nearest_image_Å": 23.7}}}, "notes_on_the_results": {"notes_with_values_in_HSE06_unless_they_name_another_method": ["N_Se–v_Zn(+1) has more of the host's atoms off their sites than at -3, so its further carriers may be held by the rearranged host as much as by the defect.", "N_Se–v_Zn(0) has more of the host's atoms off their sites than at -3, so its further carriers may be held by the rearranged host as much as by the defect.", "In HSE06, for Fermi levels from 0.00 to 0.53 eV, the atoms of N_Se–v_Zn are lowest at the charge +2, by up to 0.53 eV, with an atom on or near another's site. That is taken as another defect and isn't counted, so the charges that are given as stable there are only metastable. There: One Se lies 0.70 Å from a 4-fold site of Zn, with 1 N at 1.81 Å, 2 Se at 2.48 to 2.94 Å and 2 Zn at 3.15 to 3.16 Å. One N lies on a 4-fold site of Se, with 1 Se at 1.81 Å and 3 Zn at 2.07 to 2.16 Å. A 4-fold site of Se is empty, 2.66 Å from the Se and 4.07 Å from the N. Those two atoms are 1.81 Å apart. Its largest moments, in μB, are 0.39 on Se, 0.32 on Se and 0.11 on N.", "N_Se–v_Zn(+3) has a state in which atoms of the host have joined or left their sites, which isn't counted, whether the host or a guest holds the further holes. It would lie under the less positive charges for a Fermi level below 0.07 eV.", "v_Zn(+1) has more bonds between the host's anions than at -2, so its further holes may be held by the rearranged host as much as by the defect.", "v_Zn(+2) has a state in which atoms of the host have joined or left their sites to take the further holes, which isn't counted. It would lie under the less positive charges for a Fermi level below 0.29 eV."]}, "run_times": ["search of many r²SCAN relaxations, four at a time, in the small cell, 14 runs (63 to 64 atoms): 760 to 3,009 s each on 16 vCPUs (AMD EPYC).", "r²SCAN relaxation, in the main cell: 73 s on 32 vCPUs (AMD EPYC).", "r²SCAN relaxation, in the main cell, 56 runs: 7 to 26 s each on one H100.", "HSE06 band edges, in the primitive cell (2 atoms): 11 s on 32 vCPUs (AMD EPYC).", "r²SCAN band edges, in the primitive cell, 2 runs (2 atoms): 5 to 31 s each on 32 vCPUs (AMD EPYC).", "HSE06 relaxation, in the main cell, 32 runs: 16 to 9,676 s each on one H100.", "r²SCAN relaxation, in the large cell, 4 runs: 13 to 44 s each on one H100."]}